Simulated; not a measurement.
{"formula": "Hf4VIn3", "space_group": "P4/mmm", "property": "magnetocrystalline anisotropy and orbital moments", "method": {"name": "r²SCAN with spin–orbit coupling, in the projected form, by second variation, summed by tetrahedra", "program": "dft", "known_error": "On 20 ferromagnetic metals in our tests, given their measured structures and orders, it had the measured easy direction for 16 and the anisotropy constant within a factor of two for 10, but another order can reverse its sign. r²SCAN has no unique form for spins that can tilt. On 60 random magnets with small cells, in the DFT code but with smearing, older PAW data and coarser k-meshes, the spin–orbit part in its multicollinear form, which we trust less, differed from the projected form's by a median of 21%, and had the other sign for 6. In the projected form, second variation came within 10% of self-consistent runs for 56 of the 58 of those that had both."}, "notes": ["In the calculated order, spins are opposed in all of the V–V pairs at 3.14 Å and in none at 4.44 Å. The real crystal's pattern can be another.", "With so heavy an element, second variation can be a third off a self-consistent result.", "The anisotropy is for 0 K, and includes the dipolar energy. We haven't tested the orbital moments against measurements.", "The remaining notes are on the crystal's structure and ground state.", "r²SCAN can give a metal moments that are too large, or that the real one lacks, and can choose the wrong order."], "caution": "The crystal's structure or ground state is in some doubt; see the notes after the results.", "values": {"anisotropy_constant_MJ_per_m3": 1.7, "anisotropy_energy_meV_per_magnetic_atom": 1.8, "easy_axis": "c", "direction_is_clear_of_the_k_point_error": true, "orbital_moments_μB": {"spins along c": {"V": -0.134}, "spins along a": {"V": -0.114}}}, "structure": {"cell": {"a": 3.141, "c": 16.873}, "sites": [["Hf", "2g", 0, 0, 0.1062], ["Hf", "2g", 0, 0, 0.3695], ["V", "1c", 0.5, 0.5, 0], ["In", "1d", 0.5, 0.5, 0.5], ["In", "2h", 0.5, 0.5, 0.2415]], "relaxed_in": "r²SCAN", "starting_structure": "a calculated one from the Alexandria database"}, "ground_state": {"method": "r²SCAN", "program": "dft", "energy_above_hull_meV_per_atom": 39, "magnetic_order": "antiferromagnetic"}, "notes_on_the_results": {"notes": ["Spin–orbit coupling is added to the collinear state by second variation. In r²SCAN the spin moments within atomic spheres are V ±1.96 μB.", "The easy axis is c. Spins at right angles to it, along a, cost 1.77 meV per magnetic atom more, so K = 1.70 MJ/m³, to within about 0.11 from the k-points and how they are summed.", "In meV per magnetic atom, the energy along a less that along c is made of +1.98 from spin–orbit coupling in second variation with smearing, −0.23 from removing the smearing and +0.02 from the dipolar fields between the atoms (without a sample's shape). Half the change in each element's spin–orbit energy is Hf +2.14, V +0.02, In −0.03. That splits what two elements cause together equally between them, and would add up to the first part if second order were exact.", "Orbital moments are means over a site's atoms, projected on orthogonalised (Löwdin) atomic orbitals, in second variation, and positive where parallel to the atom's spin.", "The dipolar part is summed over the spin density of the run without spin–orbit coupling. It leaves out each atom's field on itself, taking an atom to be all the points that lie nearest to it.", "In its projected form, r²SCAN sees the spin density only along the direction that is being tested, so a tilt of the spins away from that direction has no exchange field.", "The finest k-mesh has 1,152 points. The directions' energies are summed on it by tetrahedra, which have no smearing but converge more slowly with the k-mesh. The density, the spin and orbital moments and the elements' shares have a Gaussian smearing of 0.1 eV. The PAW data and the cutoff, of 429 eV, are the defaults of the DFT code.", "The remaining notes are on the crystal's structure and ground state.", "Against the structure on which the magnetic orders were first compared, the lowest one's relaxation strains the crystal by up to 3.5% and shifts atoms by up to 0.07 Å."]}, "run_times": {"this_property": ["r²SCAN single point (16 atoms, 144 k-points, spin-polarised): 76 s on 8 vCPUs (Intel Xeon).", "NumPy and SciPy, dipolar sum over the spin density: 17 s on 8 vCPUs (Intel Xeon).", "r²SCAN single point with force-theorem magnetic anisotropy, continued from the converged state (16 atoms, 144 k-points, 1,152-point k-mesh for the non-self-consistent bands, spin-polarised): 11 min on 8 vCPUs (Intel Xeon).", "Together these used 99 vCPU-minutes."]}}